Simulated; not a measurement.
{"formula": "Li4NbO4", "space_group": "I4/m", "property": "optical response and colour of a metal", "method": {"name": "r²SCAN", "program": "dft", "known_error": "In our tests on 21 metals, its reflectance near 633 nm missed the measured one by 4 percentage points in the median, but by 19 to 28 in copper, TiN and AuAl₂, and in an earlier test by 38 in VN."}, "notes": ["The spectrum is that of independent particles, without local fields or spin–orbit coupling. The free electrons' damping isn't calculated, but taken as 0.1 eV. The transitions between bands are smeared by 0.1 eV, and their lifetimes, which would smooth peaks and dips, are left out.", "The lowest plasmon is taken as the first energy at which ε₁ rises through zero with an ε₂ under 2, or under 5 if that zero is sharp. The strongest peak of energy loss can lie far higher."], "values": {"unscreened_plasma_energy_of_free_electrons_eV": 3.18, "least_unscreened_plasma_energy_over_polarisations_eV": 0.08, "polarisation_of_plasmon_and_onset": "along c", "lowest_plasmon_eV": 3.4, "interband_onset_eV": 8.4, "width_of_clear_window_above_plasmon_eV": 5.0, "reflectance_percent": {"450 nm": 39, "550 nm": 40, "633 nm": 40, "650 nm": 40}, "permittivity_at_633_nm": {"ε1": 1.2, "ε2": 0.13}, "interband_ε2": {"0.5 eV": 0.0, "0.75 eV": 0.0, "1 eV": 0.0, "1.25 eV": 0.0, "1.5 eV": 0.0, "2 eV": 0.0, "3 eV": 0.18, "5 eV": 0.65}, "colour_CIELAB": {"L*": 70, "a*": -1, "b*": 1, "C*": 1}, "sunlight_absorbed_by_an_opaque_piece_percent": 61, "daylight_through_a_10_nm_film_percent": 84, "width_of_hyperbolic_range_eV": 3.04, "absorption_of_a_small_sphere_in_water_um2_per_um3": {"400 to 700 nm": 33, "700 to 1350 nm": 0.76}, "mean_interband_ε2_from_800_to_2500_nm": 0.0}, "structure": {"cell": {"a": 7.634, "c": 3.266}, "sites": [["Li", "8h", 0.1573, 0.3345, 0], ["Nb", "2a", 0, 0, 0], ["O", "8h", 0.0797, 0.7587, 0]], "relaxed_in": "r²SCAN", "starting_structure": "a calculated one from the Alexandria database"}, "ground_state": {"method": "r²SCAN", "program": "dft", "energy_above_hull_meV_per_atom": 106, "magnetic_order": "none"}, "notes_on_the_results": {"notes": ["A reflectance is a flat surface's at normal incidence, and the colour is that of its mirror reflection in daylight. They and ε are means over polarisations. The film is free-standing, and the sunlight is AM1.5G. The sphere is far smaller than the wavelength, and a value for a range is a mean over photon energy.", "The crystal is so anisotropic that the film is calculated from the whole tensor of ε, and not from its mean. The film's value is the daylight that passes through flat grains which are much wider than the wavelength, averaged over all their orientations, for unpolarised light that falls face on. A single crystal 10 nm thick would pass 56 to 95%, depending on its orientation. A film whose grains are far smaller than its thickness would pass 76%, by Bruggeman's effective medium. We haven't tested either model of the grains against a measured film, and grains of a size between them can give a value outside both.", "The free electrons' plasma energy is 3.18 eV (0.1 across c and 5.5 along c). The plasmon is given for light polarised along c, where the crystal conducts best. With the transitions between bands, the lowest plasmon lies at 3.40 eV, where that polarisation's ε₁ rises through zero and ε₂, with the free electrons' part, is 0.09. By axis, the lowest plasmons are: 5.72 eV across c and 3.40 eV along c.", "Up to 8 eV, the mean ε₂ of the transitions between bands has local peaks of 0.77 at 4.5 eV, 12 at 5.4 eV and 4.1 at 6.8 eV. For light polarised along c, the ε₂ of the transitions between bands first reaches 1 at 8.40 eV. It stays under 1 from the plasmon up to 8.40 eV, which is a clear window of 5.00 eV.", "At 633 nm, by axis, ε is 4.5 + 0.00i across c and −5.4 + 0.40i along c. Depending on the polarisation, it reflects 13% across c and 95% along c, a contrast of 82 points.", "Between 0.5 and 5 eV, a small sphere of it in water absorbs with its most prominent peak at 2.24 eV, where its cross-section for each volume is 294 μm² per μm³ and ε is −3.5 + 0.27i for the polarisation that absorbs most. The sphere's plasmon needs ε₁ near −3.5 and a small ε₂.", "From 0.3 eV, the lowest energy that is looked at, to 3.34 eV the crystal is hyperbolic: ε₁ is negative for one polarisation and positive for another, and in both larger in size than ε₂. The loss matters least at 1.96 eV, where ε is 4.5 + 0.00i across c and −5.4 + 0.40i along c. Its upper end is set by the negative ε₁, and just beyond it ε is −0.09 + 0.09i along c.", "Correlation, which makes the electrons of a narrow d band heavier, is left out, so the real plasma energies are probably lower. Its free electrons move almost only along one direction. Such a metal often opens a gap by a Peierls distortion, which needs a larger cell or less symmetry than the relaxation allows."]}, "run_times": {"this_property": ["r²SCAN single point with independent-particle optics (9 atoms, 648 k-points, 38 empty bands): 14 min on 4 vCPUs (AMD EPYC)."]}}